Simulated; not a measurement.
{"formula": "SrSi2O5", "space_group": "Cmce", "property": "electronic permittivity and Born charges", "method": {"name": "HSE06 perturbation theory, with the ions held, on the structure from r²SCAN", "program": "dft", "known_error": "In our tests of HSE06 on 19 crystals without moments, the electronic permittivity was typically 2% from the measured one, and at worst 35% too low."}, "notes": ["The indices and the reflectance, at normal incidence, hold well below the gap and above the vibrations, and the polarisability is by Clausius and Mossotti's relation. A single permittivity is a mean over directions, and the single index and the reflectance follow from the mean electronic permittivity. The principal indices are listed lowest first, and the birefringence is their spread.", "Tensors have x along a and y in the plane of a and b, and a Born tensor is that of the atom at its site's listed position, with a row for each direction of the field. An element's sites are numbered in the structure's order.", "The structure's stability wasn't tested in HSE06.", "The remaining notes are on the crystal's structure and ground state.", "The gap in r²SCAN is typically 20 to 30% too narrow, by our tests."], "caution": "The crystal's structure or ground state is in some doubt; see the notes after the results.", "values": {"electronic_permittivity": 3.13, "refractive_index": 1.77, "principal_refractive_indices": [1.742, 1.78, 1.786], "birefringence": 0.045, "reflectance_below_the_gap": 0.077, "electronic_polarisability_Å3_per_formula_unit": 8.13, "electronic_permittivity_tensor": [[3.19, 0, 0], [0, 3.17, 0], [0, 0, 3.03]], "born_charges_e": [{"site": "Sr", "mean": 2.64, "tensor": [[2.6, 0, 0], [0, 2.64, 0.04], [0, 0.03, 2.69]]}, {"site": "Si1", "mean": 3.24, "tensor": [[3.37, 0, 0], [0, 3.42, 0.16], [0, 0.01, 2.93]]}, {"site": "Si2", "mean": 3.82, "tensor": [[4.22, 0, 0], [0, 3.87, 0.1], [0, 0.07, 3.38]]}, {"site": "O1", "mean": -1.94, "tensor": [[-2.32, 0, 0.35], [0, -1.64, 0], [0.36, 0, -1.86]]}, {"site": "O2", "mean": -1.78, "tensor": [[-1.45, 0, 0], [0, -1.79, -0.23], [0, -0.26, -2.1]]}, {"site": "O3", "mean": -1.98, "tensor": [[-1.72, 0, 0], [0, -2.69, 0.13], [0, 0.12, -1.54]]}, {"site": "O4", "mean": -2.0, "tensor": [[-2.35, 0.37, 0.01], [0.36, -1.9, 0.06], [-0.01, 0.05, -1.74]]}]}, "structure": {"cell": {"a": 5.242, "b": 9.291, "c": 13.469}, "sites": [["Sr", "8f", 0, 0.1592, 0.0836], ["Si", "8f", 0, 0.0079, 0.6381], ["Si", "8f", 0, 0.1763, 0.8172], ["O", "8e", 0.25, 0.2516, 0.25], ["O", "8f", 0, 0.0143, 0.757], ["O", "8f", 0, 0.1627, 0.3977], ["O", "16g", 0.2455, 0.0923, 0.9065]], "relaxed_in": "r²SCAN", "starting_structure": "a measured one from the Crystallography Open Database"}, "ground_state": {"method": "r²SCAN", "program": "dft", "energy_above_hull_meV_per_atom": 117, "magnetic_order": "none"}, "notes_on_the_results": {"notes": ["The remaining notes are on the crystal's structure and ground state.", "Learned potentials relaxed some other structures of this formula and put them higher, and DFT didn't calculate them, so one may still be lower."]}, "run_times": {"this_property": ["HSE06 single point (32 atoms, 12 k-points): 53 s on 16 vCPUs (AMD EPYC).", "HSE06 DFPT permittivity and Born charges with their ground state (32 atoms, 12 k-points): 5.0 min on 16 vCPUs (AMD EPYC).", "Together these used 94 vCPU-minutes."]}}